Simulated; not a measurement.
{"material": "amorphous SiO₂/largely crystalline HfO₂ with an oxide layer of 50% Dy and 50% Y", "family": "dipole layers between amorphous silica and largely crystalline hafnia", "design": {"dopant": "Dy", "codopant": "Y", "share": 50}, "added_cations_1e14_per_cm2": {"Dy": 3.63, "Y": 3.63}, "method": "Learned potentials made this structure. NEP89 quenched the two films, and PET-MAD relaxed them, and then, with every mass set to 25 u, melted the middle of the stack at 5000 K, held it at 3200 K for 4.5 ps, cooled it to 1400 K in 9 ps and then to 100 K, and relaxed it. r²SCAN in our DFT code at 500 eV (PAW, Γ point, dipole correction) then relaxed it for up to 12 steps, towards 0.12 eV/Å. Atoms tagged 0 stayed where the potentials put them, and those tagged 2 moved as one body. The undoped stacks' and crystalline oxides' values were calculated beforehand in our DFT code, with the same PAW files. A threshold shift is the vacuum step of a blank, which is the same stack with a layer of HfO₂, less this stack's. The learned potential is poor for open 4f shells, so it melted Y in place of Dy, and only the DFT relaxation tells the two apart. There Dy is trivalent, with its 4f electrons held in the core, so their levels are left out of the gap.", "check_against_measurements": "This method missed its check: for six elements, differences between mean shifts were 0.32 V off, where 0.25 was allowed and predicting no change gives 0.44. That supports a large change's direction, and not its size. The other quantities are unchecked. Measured with Dy alone, in other stacks: about −0.25 V from a 1 nm cap, of which an unknown share reached the interface (Van Elshocht et al., Journal of Vacuum Science and Technology B 27, 209, 2009). Measured with Y alone, in other stacks: −0.14 V for 0.1 nm of its oxide, and −0.22 V for 0.7 nm (Zheng et al., IEEE Transactions on Electron Devices, 2022).", "limits": "There is no silicon channel, gate metal or fixed charge, and the layer was put at the interface by hand. The potentials have no explicit long-range electrostatics. PET-MAD's energies favour large dipoles more than r²SCAN's do, so it probably exaggerates differences between layers. The slab's free faces can set its gap. The melt's height is fixed by an assumed volume for each oxide, which the added thickness mostly repeats.", "note": "This is one small glass. Its step scatters from glass to glass by 0.6 to 1.2 V, depending on the layer, so only the mean of many is a prediction. A state's shares are as our DFT code divides it among the atoms, and another division would give other shares.", "caution": "Some of these results are doubtful; see the notes after them.", "zero_of_the_shifts": "The blank only adds HfO₂ to HfO₂, which should shift nothing, yet its vacuum step lies 0.26 ± 0.05 V from that of the stack with no layer, for an unknown cause. So the zero of these shifts is unsure by about that much, and those from the blank were mostly more negative than the measured ones.", "threshold_shift_of_all_cells_V": {"mean": -0.301, "standard_error": 0.07, "cells": 128, "mean_from_the_stack_with_no_layer": -0.036}, "r2SCAN": {"vacuum_step_hafnia_less_silica_eV": 0.416, "slab_gap_eV": 3.544, "highest_filled_state_shares": {"Si": 0.0, "O": 0.95, "Hf": 0.04, "Y": 0.0, "Dy": 0.0}, "lowest_empty_state_shares": {"Si": 0.3, "O": 0.66, "Hf": 0.02, "Y": 0.01, "Dy": 0.01}, "threshold_shift_V": -1.664, "largest_force_left_eV_per_angstrom": 0.103, "dopants": {"Dy": {"effective_coordination_number": 5.45, "oxygen_bond_angstrom": 2.276, "share_of_its_oxygens_on_Si": 0.3, "share_of_its_oxygens_on_Hf": 0.8}, "Y": {"effective_coordination_number": 5.31, "oxygen_bond_angstrom": 2.249, "share_of_its_oxygens_on_Si": 0.5, "share_of_its_oxygens_on_Hf": 0.5}}, "Si_O_Si_bridges": 40, "oxygens_on_one_Si": 16, "O_O_bonds": 0}, "structure_from_the_learned_potentials": {"cell_angstrom": [10.5, 10.5, 29.0], "elements": "Si O O O O O O Si O Si O O Si O Si Si O O O O O O O Si O Si Si Si O Si O O Si O Si O O O Si Si O O O O O O Si Si O O O O O O Si Si O O O O O Si Si O O O O Si O Si O Si Hf O O Hf O O Hf Hf Hf O O Hf O O Hf O O O O O O Hf Hf O O Hf O O O O O O O O Hf O O Hf O O Hf Hf O O Hf O O O O O O Hf O Hf O O O Hf O O O Hf Hf Hf Hf O O O O O Hf Hf Y Y O Y O O Dy O O O O O Dy Dy O O Y O O Dy", "tags": "11101010101011101001100101010110001111101001011000011100110100110100000121111222111222112121221211121112111222122122121122212111121221212121222211111111111111111111", "positions_angstrom": [[7.455, 4.774, 12.169], [0.448, 1.542, 14.459], [2.014, 8.481, 8.789], [4.388, 4.452, 6.062], [3.495, 7.144, 13.659], [7.135, 4.186, 5.994], [0.272, 9.737, 12.477], [8.097, 5.47, 6.37], [3.234, 3.519, 12.029], [2.338, 1.19, 5.806], [6.511, 1.214, 9.806], [5.652, 2.505, 7.439], [5.228, 7.383, 9.599], [6.652, 6.68, 9.945], [8.69, 6.869, 13.874], [0.326, 8.301, 8.431], [7.764, 10.287, 11.805], [5.387, 7.601, 8.039], [7.51, 8.94, 6.973], [2.848, 0.916, 12.43], [4.574, 8.824, 10.212], [2.685, 3.723, 7.774], [7.8, 0.941, 7.563], [0.609, 9.348, 10.963], [9.202, 10.196, 5.417], [2.533, 2.237, 11.486], [0.176, 9.542, 5.749], [3.015, 8.158, 10.012], [9.549, 5.746, 5.669], [0.039, 1.787, 10.315], [8.56, 0.409, 14.363], [5.148, 8.707, 5.777], [6.307, 1.23, 8.211], [0.181, 9.492, 7.363], [9.878, 0.573, 15.341], [7.992, 6.251, 12.514], [10.196, 8.387, 9.93], [3.756, 6.661, 9.926], [7.271, 5.318, 9.167], [5.132, 10.328, 6.034], [6.51, 1.919, 12.235], [1.743, 5.409, 5.834], [5.978, 4.854, 8.276], [2.078, 8.63, 11.251], [0.517, 6.892, 7.641], [3.027, 1.949, 9.907], [3.573, 7.998, 14.999], [0.481, 6.482, 6.067], [0.49, 7.967, 5.281], [2.345, 2.781, 5.348], [3.814, 0.568, 5.488], [8.951, 1.861, 10.641], [0.556, 0.251, 10.143], [10.135, 6.149, 14.055], [2.765, 4.144, 6.204], [6.256, 7.944, 6.709], [7.636, 4.477, 10.524], [6.39, 9.566, 13.925], [8.501, 5.274, 7.945], [8.274, 3.706, 13.11], [6.557, 0.323, 5.371], [7.849, 10.387, 6.302], [7.503, 1.274, 11.127], [8.785, 8.438, 13.456], [1.267, 0.123, 5.176], [0.679, 2.585, 9.062], [5.297, 0.058, 7.659], [2.272, 2.344, 8.519], [1.971, 1.234, 7.39], [5.749, 4.013, 6.885], [7.004, 6.656, 6.09], [7.905, 9.758, 13.387], [9.986, 2.194, 23.388], [4.701, 0.532, 19.808], [7.04, 3.986, 20.19], [0.598, 5.601, 19.594], [1.941, 0.429, 20.201], [3.589, 3.943, 23.815], [2.146, 7.442, 22.293], [4.737, 5.691, 23.381], [3.14, 7.402, 18.292], [2.536, 7.489, 16.157], [4.649, 7.381, 19.752], [9.985, 5.694, 23.397], [5.986, 5.692, 21.796], [6.028, 0.441, 23.762], [0.802, 2.315, 19.712], [1.871, 4.003, 20.238], [8.837, 7.445, 23.824], [3.324, 9.628, 14.576], [8.84, 0.45, 23.823], [4.376, 9.215, 17.989], [8.838, 3.942, 23.818], [4.735, 9.189, 23.387], [0.535, 9.187, 19.684], [0.736, 9.187, 21.812], [7.334, 2.066, 18.196], [8.448, 0.355, 18.428], [1.902, 5.658, 18.019], [0.78, 3.945, 23.761], [7.158, 7.544, 20.103], [5.048, 7.974, 15.682], [9.903, 7.366, 20.022], [3.264, 9.19, 21.999], [10.0, 0.639, 19.644], [9.358, 1.129, 16.742], [1.533, 10.394, 13.833], [8.516, 2.195, 21.999], [0.78, 0.444, 23.762], [7.402, 7.444, 22.29], [7.206, 3.9, 15.803], [3.588, 7.442, 23.814], [9.987, 9.193, 23.399], [5.722, 5.563, 19.526], [8.515, 9.196, 22.012], [3.26, 5.692, 21.998], [6.344, 3.147, 14.246], [0.743, 2.193, 21.806], [4.339, 1.373, 17.154], [7.22, 0.329, 20.158], [0.734, 5.696, 21.81], [3.267, 2.191, 22.005], [6.029, 3.948, 23.762], [6.021, 2.224, 19.698], [3.589, 0.44, 23.818], [5.741, 9.178, 19.642], [2.031, 2.138, 18.132], [1.897, 9.232, 18.231], [10.011, 3.778, 19.273], [7.403, 0.445, 22.295], [1.923, 7.391, 20.036], [8.514, 5.695, 22.009], [6.028, 7.438, 23.758], [8.514, 7.434, 18.583], [7.4, 3.945, 22.29], [3.162, 0.39, 18.486], [4.735, 2.192, 23.394], [7.001, 9.366, 17.94], [5.989, 2.198, 21.811], [9.57, 9.093, 18.188], [0.779, 7.444, 23.771], [5.989, 9.188, 21.805], [2.151, 3.942, 22.289], [2.152, 0.441, 22.291], [5.495, 10.164, 16.154], [10.436, 3.769, 14.006], [4.751, 3.68, 19.11], [6.06, 5.955, 16.072], [5.378, 1.422, 14.596], [10.113, 4.06, 16.026], [5.032, 0.321, 12.813], [7.861, 6.773, 15.247], [4.505, 5.822, 17.746], [0.87, 2.403, 11.611], [7.134, 5.836, 18.064], [1.879, 4.621, 14.719], [8.605, 3.952, 17.506], [0.726, 6.023, 16.044], [5.937, 4.632, 12.808], [0.343, 9.759, 15.312], [3.602, 5.02, 13.48], [4.732, 4.24, 15.202], [9.782, 6.042, 17.869], [3.544, 3.642, 17.269]]}, "structure_after_r2SCAN": {"cell_angstrom": [10.5, 10.5, 29.0], "elements": "Si O O O O O O Si O Si O O Si O Si Si O O O O O O O Si O Si Si Si O Si O O Si O Si O O O Si Si O O O O O O Si Si O O O O O O Si Si O O O O O Si Si O O O O Si O Si O Si Hf O O Hf O O Hf Hf Hf O O Hf O O Hf O O O O O O Hf Hf O O Hf O O O O O O O O Hf O O Hf O O Hf Hf O O Hf O O O O O O Hf O Hf O O O Hf O O O Hf Hf Hf Hf O O O O O Hf Hf Y Y O Y O O Dy O O O O O Dy Dy O O Y O O Dy", "tags": "11101010101011101001100101010110001111101001011000011100110100110100000121111222111222112121221211121112111222122122121122212111121221212121222211111111111111111111", "positions_angstrom": [[7.585, 4.684, 12.078], [0.769, 1.452, 14.216], [2.004, 8.476, 8.829], [4.388, 4.452, 6.062], [3.799, 7.08, 13.176], [7.135, 4.186, 5.994], [0.251, 9.935, 12.321], [8.097, 5.47, 6.37], [3.235, 3.611, 11.688], [2.338, 1.19, 5.806], [6.536, 1.164, 9.789], [5.652, 2.505, 7.439], [5.218, 7.376, 9.6], [6.644, 6.673, 9.94], [8.944, 6.803, 13.709], [0.326, 8.301, 8.431], [8.031, 10.235, 11.604], [5.387, 7.601, 8.039], [7.51, 8.94, 6.973], [3.058, 0.954, 12.313], [4.59, 8.826, 10.239], [2.685, 3.723, 7.774], [7.8, 0.941, 7.563], [0.576, 9.41, 10.864], [9.202, 10.196, 5.417], [2.637, 2.213, 11.365], [0.176, 9.542, 5.749], [3.018, 8.178, 10.056], [9.549, 5.746, 5.669], [0.087, 1.777, 10.226], [8.829, 0.318, 14.208], [5.148, 8.707, 5.777], [6.307, 1.23, 8.211], [0.181, 9.492, 7.363], [10.208, 0.523, 15.11], [7.975, 6.175, 12.536], [10.171, 8.378, 9.911], [3.738, 6.679, 9.92], [7.279, 5.329, 9.145], [5.132, 10.328, 6.034], [6.644, 1.773, 12.178], [1.743, 5.409, 5.834], [5.978, 4.854, 8.276], [2.065, 8.727, 11.268], [0.517, 6.892, 7.641], [3.081, 1.83, 9.806], [3.875, 7.86, 14.57], [0.481, 6.482, 6.067], [0.49, 7.967, 5.281], [2.345, 2.781, 5.348], [3.814, 0.568, 5.488], [9.003, 1.898, 10.493], [0.561, 0.245, 9.938], [10.365, 6.043, 13.654], [2.765, 4.144, 6.204], [6.256, 7.944, 6.709], [7.734, 4.476, 10.431], [6.69, 9.473, 13.688], [8.501, 5.274, 7.945], [8.475, 3.593, 12.865], [6.557, 0.323, 5.371], [7.849, 10.387, 6.302], [7.626, 1.217, 11.032], [9.05, 8.343, 13.199], [1.267, 0.123, 5.176], [0.711, 2.654, 9.028], [5.297, 0.058, 7.659], [2.272, 2.344, 8.519], [1.971, 1.234, 7.39], [5.749, 4.013, 6.885], [7.004, 6.656, 6.09], [8.205, 9.691, 13.179], [10.284, 1.989, 22.877], [4.935, 0.237, 19.513], [7.323, 3.749, 19.64], [0.89, 5.402, 19.138], [2.221, 0.242, 19.706], [3.886, 3.738, 23.304], [2.444, 7.236, 21.782], [5.035, 5.486, 22.87], [3.442, 7.235, 17.845], [2.823, 7.315, 15.684], [4.927, 7.22, 19.3], [10.282, 5.488, 22.886], [6.284, 5.487, 21.285], [6.326, 0.236, 23.251], [1.08, 2.107, 19.213], [2.182, 3.784, 19.702], [9.134, 7.239, 23.312], [3.61, 9.492, 14.182], [9.138, 0.245, 23.312], [4.667, 9.063, 17.517], [9.135, 3.737, 23.307], [5.033, 8.983, 22.876], [0.81, 8.99, 19.194], [1.034, 8.981, 21.3], [7.609, 1.844, 17.706], [8.741, 0.175, 18.034], [2.22, 5.445, 17.54], [1.077, 3.74, 23.25], [7.465, 7.356, 19.601], [5.348, 7.802, 15.243], [10.186, 7.204, 19.532], [3.562, 8.985, 21.488], [10.282, 0.415, 19.25], [9.782, 1.132, 16.506], [1.764, 10.266, 13.568], [8.813, 1.989, 21.488], [1.078, 0.238, 23.25], [7.699, 7.238, 21.778], [7.41, 3.785, 15.473], [3.886, 7.236, 23.303], [10.285, 8.987, 22.887], [6.036, 5.362, 19.11], [8.812, 8.99, 21.501], [3.558, 5.486, 21.487], [6.419, 2.952, 14.068], [1.041, 1.987, 21.295], [4.939, 1.345, 17.188], [7.482, 0.136, 19.662], [1.032, 5.491, 21.298], [3.565, 1.985, 21.494], [6.327, 3.743, 23.25], [6.165, 1.984, 19.1], [3.887, 0.234, 23.306], [6.035, 8.971, 19.204], [2.33, 1.899, 17.624], [2.207, 9.038, 17.772], [10.3, 3.578, 18.852], [7.7, 0.239, 21.784], [2.214, 7.171, 19.538], [8.811, 5.489, 21.497], [6.326, 7.233, 23.246], [8.809, 7.25, 18.067], [7.697, 3.739, 21.778], [3.477, 0.214, 18.106], [5.033, 1.986, 22.883], [7.306, 9.183, 17.476], [6.287, 1.993, 21.3], [9.862, 8.928, 17.691], [1.076, 7.238, 23.26], [6.287, 8.982, 21.293], [2.448, 3.736, 21.778], [2.449, 0.235, 21.779], [5.884, 9.986, 15.882], [10.664, 3.648, 13.642], [4.962, 3.606, 18.79], [6.373, 5.818, 15.7], [5.468, 1.218, 14.43], [10.293, 3.943, 15.625], [5.173, 0.102, 12.646], [8.324, 6.775, 15.203], [4.824, 5.688, 17.298], [0.965, 2.299, 11.522], [7.436, 5.636, 17.632], [2.077, 4.517, 14.387], [8.835, 3.753, 17.177], [0.938, 5.877, 15.665], [6.059, 4.453, 12.624], [0.629, 9.671, 15.063], [3.79, 4.94, 13.218], [4.88, 4.05, 14.941], [10.091, 5.819, 17.48], [3.727, 3.626, 16.994]]}, "notes_on_the_results": {"known_limit": "Where our DFT code holds a lanthanide's 4f shell in the core, it uses pslibrary's PAW files with an added f projector. That projector was set by agreement with VASP, so a repeat in VASP isn't wholly independent. "}, "run_times": ["melt and quench of 2 cells with the learned potential PET-MAD, 64 runs (164 atoms): 2,441 to 5,552 s each on 4 vCPUs (AMD EPYC, Intel Xeon).", "r²SCAN relaxation in our DFT code, 128 runs (164 atoms): 108 to 2,228 s each on 16 vCPUs (AMD EPYC, Intel Xeon).", "HSE06 single point in our DFT code, 4 runs (164 atoms): 458 to 1,429 s each on 16 vCPUs (AMD EPYC, Intel Xeon)."]}